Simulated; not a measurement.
{"step": "C2H5* → CH3* + CH2*", "face": "PtSi(011)", "about": "Part of a network of reactions for the thermal atomic layer deposition of PtSi on itself. The slab was cut from the crystal at rev-vdW-DF2's lattice (a = 5.657, b = 3.626, c = 5.967 Å), and is 8.2 Å thick, with its lowest 50% of atoms held and Si outermost. In rev-vdW-DF2 it had the lowest surface energy of 37 endings of 9 low-index faces that aren't polar, each in its smallest cell, at chemical potentials midway between those of the film's equilibria with its two neighbouring solids. In rev-vdW-DF2's tests of this slab with Cl, CO and an adatom, a finer k-mesh than the energies' moved an energy of adsorption by up to 0.02 eV (1.4%), and more held layers by 0.11 eV (9.7%), where the percentages are of those energies' mean size.", "method": "Plane-wave PAW DFT in our DFT code. rev-vdW-DF2 made the structures and vibrations, from starts that learned potentials proposed, and r²SCAN+rVV10, optB88-vdW and RPBE are single points on those structures. optB88-vdW is close kin to rev-vdW-DF2, so their agreement shows little, and RPBE has no dispersion, so it binds large fragments too weakly. A star marks what is adsorbed. Each fragment is alone in its cell on a clean face, where a film that grows is crowded and rough. Energies are electronic, with no zero-point energy unless they say so. The slab is Pt48Si48, with its lowest 48 atoms held, in a cell of 1.58 nm² by 25 Å, with a dipole correction. Its k-mesh is 2×2 shifted for structures and 2×2 shifted for energies, which are extrapolated from a Gaussian smearing of 0.2 eV. Each energy had a search for lower electronic states. rev-vdW-DF2's also tested for a magnet, and the other methods have spin only where it found one. Wavenumbers are with the slab held still, so by the reduced mass the stretch of a bond to one of its atoms is too low, by up to about half where that atom is much the lighter. Reactants and products are each at their lowest found, and apart, from runs that aren't among those timed here. Atoms count as bonded within 1.22 times the sum of their covalent radii plus 0.1 Å, and hollows of different stacking aren't told apart.", "search": "The learned potential PET-MAD began 18 scans and 40 guesses with the bonds half made, and refined the lowest, which it also tried at 24 other places. Another learned potential climbed from 32 copies of the lowest tops. DFT tried 4 of the lowest paths, and a lower one may exist. Moves between sites and conformers are taken to be faster than the step. One calculator jumped between all these structures, which is the likely cause of any warning on its trajectory's energy.", "known_errors": ["Against 15 barriers of small molecules on Ru, Rh, Ir and NiAl, derived from measurements (three are those of functionals that match molecular beams, one of them RPBE), the mean absolute error was 0.41 eV (46% of the mean size) in rev-vdW-DF2, 0.50 (55%) in r²SCAN+rVV10, 0.35 (39%) in optB88-vdW and 0.16 (18%) in RPBE. On average rev-vdW-DF2 put the 7 from the gas 0.56 eV (77%) too low, the 5 splittings on the surface 0.29 eV (31%) too low and the 3 recombinations 0.28 eV (22%) too high. In rev-vdW-DF2, 29 differences between them of over 0.2 eV (0.87 on average) were 58% off, and 86% had the right sign. So rev-vdW-DF2 missed our pass mark (0.2 eV and 25%, with differences under 50% off and 85% right in sign). RPBE met it. Trends between faces are barely tested. No measured case had a halogen, a precursor or a large ligand, or was on Mo or a silicide.", "A random 162 steps were searched again on PET-MAD alone, about three times as hard and from another seed. In rev-vdW-DF2 its top was over 0.1 eV lower (about 14% of a typical barrier) in 24, and that much higher in 11. Only 10 of the lower ones were converged saddles that lead to the products, and those were at most 0.5 eV lower.", "As a test of the program alone, VASP made r²SCAN+rVV10 single points on the same structures for 1099 steps of smaller fragments without spin. Its barriers differed from our DFT code's by a mean 0.004 eV (0.6% of their mean size), and by at most 0.03."], "outcome": "The top is a saddle that was converged on DFT's forces, with a negative curvature along its mode. DFT relaxations from its two sides gave the structures before and after it. Those could stop at 0.05 eV/Å, so either may be a shelf and no true minimum.", "top_above_the_reactants_eV": {"rev-vdW-DF2": 2.59, "r²SCAN+rVV10": 2.66, "optB88-vdW": 2.63, "RPBE": 2.64, "range": "0.07 eV, 3% of their mean size (0.07 eV without RPBE)"}, "reaction_energy_eV": {"rev-vdW-DF2": 0.33, "r²SCAN+rVV10": 0.22, "optB88-vdW": 0.36, "RPBE": 0.39, "range": "0.17 eV, 52% of their mean size (0.14 eV without RPBE)", "signs": "agree"}, "rates": {"about": "By transition-state theory, at kT/h over the highest in free energy of the top and the two sides, with no tunnelling, diffusion or count of equivalent paths. Where two fragments meet, a constant is per site, and is to be multiplied by both coverages. The adsorbate's atoms vibrate harmonically on a rigid slab, with imaginary modes and those under 50 cm⁻¹ raised to that, which understates the entropy of what is loosely bound.", "°C": [200, 300, 400], "forward": {"rev-vdW-DF2_zero_point_change_to_the_top_eV": -0.13, "rev-vdW-DF2_prefactor_over_the_top_at_300_°C_per_s": "2.6e+12", "log10_rate_constant_per_s": {"rev-vdW-DF2": [-13.9, -9.2, -5.9], "r²SCAN+rVV10": [-14.6, -9.9, -6.5], "optB88-vdW": [-14.3, -9.6, -6.2], "RPBE": [-14.4, -9.7, -6.3], "range": [0.7, 0.7, 0.6], "range_without_RPBE": [0.7, 0.7, 0.6]}}, "backward": {"rev-vdW-DF2_zero_point_change_to_the_top_eV": -0.03, "rev-vdW-DF2_prefactor_over_the_top_at_300_°C_per_s": "4.1e+12", "log10_rate_constant_per_s": {"rev-vdW-DF2": [-11.1, -6.9, -4.0], "r²SCAN+rVV10": [-13.0, -8.5, -5.3], "optB88-vdW": [-11.2, -7.0, -4.1], "RPBE": [-11.1, -6.9, -4.0], "range": [1.9, 1.6, 1.3], "range_without_RPBE": [1.9, 1.6, 1.3]}}}, "in_rev-vdW-DF2": {"apart": {"C2H5*": "C to 1 Si", "CH2*": "C to 1 Pt and 1 Si", "CH3*": "C to 1 Si"}, "along_the_path": {"before": {"eV_against_the_top_on_the_structures_mesh": -2.56, "parting_C1–C4_Å": 1.53, "bonded": "C to 1 Si"}, "top": {"eV_against_the_top_on_the_structures_mesh": 0.0, "parting_C1–C4_Å": 2.19, "bonded": "C to 1 Si (×2)"}, "after": {"eV_against_the_top_on_the_structures_mesh": -2.25, "parting_C1–C4_Å": 5.01, "bonded": "C to 1 Pt and 1 Si; C to 1 Si"}}, "at_the_top": {"bonds_to_the_slab_Å": {"C1–Si(s)": [1.86], "C4–Si(s)": [2.24]}, "own_bonds_Å": {"C1–H2": 1.09, "C1–H3": 1.1, "C4–H5": 1.09, "C4–H6": 1.09, "C4–H7": 1.08}, "bader_charge_e": -0.72, "bader_charges_e": {"C1": -0.75, "H2": 0.06, "H3": 0.06, "C4": -0.36, "H5": 0.06, "H6": 0.11, "H7": 0.1}, "work_function_eV": {"clean": 5.07, "with_it": 4.58}, "largest_move_of_a_slab_atom_Å": 0.1, "wavenumbers_cm-1": "679i 113 151 184 283 324 564 620 719 754 817 873 959 1239 1333 1382 2906 3005 3081 3103 3195", "structure_Å": "C1 0.00 0.00 1.78; H2 -0.76 0.68 2.16; H3 0.27 -0.80 2.48; C4 1.71 1.37 1.91; H5 1.84 1.87 2.88; H6 0.90 1.76 1.30; H7 2.26 0.45 1.76; Si(s) 0.06 -0.37 -0.05; Si(s) 2.50 2.13 -0.04"}}, "run_times": ["a search for a fragment's poses with the learned potential PET-MAD (103 atoms): 156 s on 16 vCPUs (AMD EPYC).", "a search for a step's saddles with the learned potential PET-MAD (103 atoms): 685 s on 16 vCPUs (AMD EPYC).", "rev-vdW-DF2 search for a saddle and its ends in our DFT code, with the learned potential PET-MAD choosing the steps, 2 runs (103 atoms): 631 to 1,982 s each on 16 vCPUs (AMD EPYC, Intel Xeon).", "rev-vdW-DF2 relaxation of a slab in our DFT code (96 atoms): 43 s on 16 vCPUs (AMD EPYC).", "rev-vdW-DF2 single point on a slab in our DFT code, with a search for lower electronic states, 3 runs (96 to 103 atoms): 25 to 295 s each on 16 vCPUs (AMD EPYC).", "r²SCAN+rVV10 single point on a slab in our DFT code, with a search for lower electronic states, 2 runs (96 to 103 atoms): 137 to 462 s each on 16 vCPUs (AMD EPYC, Intel Xeon).", "optB88-vdW single point on a slab in our DFT code, with a search for lower electronic states, 2 runs (96 to 103 atoms): 42 to 44 s each on 16 vCPUs (AMD EPYC).", "RPBE single point on a slab in our DFT code, with a search for lower electronic states, 2 runs (96 to 103 atoms): 25 to 32 s each on 16 vCPUs (AMD EPYC).", "searches for saddles and their ends with a learned potential, and not DFT (103 atoms): 10 s on one shared H100.", "rev-vdW-DF2 force constants of an adsorbate by finite differences in our DFT code, 2 runs (103 atoms): 1,000 to 1,068 s each on 16 vCPUs (Intel Xeon)."]}